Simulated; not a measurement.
{"formula": "Sr2NiRh2", "space_group": "Cmce", "property": "Bader charges", "method": {"name": "r²SCAN, with Bader's analysis of the density", "program": "our DFT code", "known_error": "In our tests on over 100 crystals, our DFT code's and VASP's mean charges of an element differed by 0.01 e in the median, and by about 0.3 e at most, in perchlorates, where our DFT code's match a calculation with all the electrons."}, "notes": ["A Bader charge is not an oxidation state: in a salt it's usually smaller, and in an alloy it also counts how the atoms share the space.", "Our own script averages the atoms' charges, and gives any maximum of the density on a bond between two like atoms of a non-metal or metalloid to those atoms.", "Electrons between the atoms, as in an electride, count as an atom's unless the density has a maximum there.", "The remaining notes are on the crystal's structure and ground state.", "r²SCAN can give a metal moments that are too large, or that the real one lacks, and can choose the wrong order."], "caution": "The crystal's structure or ground state is in some doubt; see the notes after the results.", "structure": {"cell": {"a": 5.304, "b": 10.501, "c": 7.853}, "sites": [["Sr", "8f", 0, 0.157, 0.4066], ["Ni", "4a", 0, 0, 0], ["Rh", "8e", 0.25, 0.419, 0.25]], "relaxed_in": "r²SCAN", "starting_structure": "a calculated one, made by putting other elements into a structure from the Materials Project or the Crystallography Open Database and relaxing it with the learned potential PET-OMat"}, "values": {"mean_charges_e": {"Sr": 1.27, "Ni": -0.43, "Rh": -1.06}, "mean_basin_volumes_Å3": {"Sr": 19.3, "Ni": 20.0, "Rh": 25.4}}, "ground_state": {"method": "r²SCAN", "program": "our DFT code", "energy_above_hull_meV_per_atom": 11, "magnetic_order": "antiferromagnetic", "kind_of_order_is_decided_in_this_method": false}, "notes_on_the_results": {"notes": ["The remaining notes are on the crystal's structure and ground state.", "The magnetic order is undecided, since the lowest states are too close to rank with confidence."]}, "run_times": {"this_property": ["Our DFT code, r²SCAN single point with Bader charges (20 atoms, 240 k-points, spin-polarised): 55 s on 16 vCPUs (AMD EPYC)."]}}